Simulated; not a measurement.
{"formula": "La2ZrN2Se2", "space_group": "I4/mmm", "property": "relaxed structure and formation energy", "method": {"name": "r²SCAN", "program": "dft", "known_error": "On compounds other than oxides and halides in our tests, it missed measured formation enthalpies by 0.06 eV per atom and volumes by 1.6% on average. Its competing phases and elements may have used any of our builds. Put on one zero, their energies agreed within 0.13 meV per atom in nine of ten, but about one magnetic run in fifty ended in another state."}, "notes": ["A learned potential took the relaxation's first steps, and DFT finished it. No distortion of lower symmetry was looked for, except any that an order of spins or orbitals brings, so the crystal may be unstable against one.", "The hull is built from a list of measured and predicted phases of these elements, in the same method. Most of those were relaxed by a learned potential and then loosely by DFT, which in a few left the potential's cell as it was.", "In our tests the cohesive energies of 22 transition metals missed by 0.4 eV per atom on average, and a compound carries its elements' errors in proportion.", "Our list of phases has no other structure of this formula, so none was compared."], "values": {"formation_energy_eV_per_atom": -2.047, "energy_above_hull_meV_per_atom": 39, "cohesive_energy_eV_per_atom": 6.07, "band_gap_eV": 0.99, "gap_is_direct": true, "least_direct_gap_eV": 0.99, "density_g_per_cm3": 6.46, "volume_Å3_per_atom": 20.37, "magnetic_order": "none", "dimensions_of_bonding": 3, "is_polar": false, "nearest_neighbours_Å": {"Zr–N": 2.15, "Zr–Se": 2.75, "La–N": 2.77}, "neighbours": {"La": "4 N at 2.77 Å, 5 Se (4 at 3.20 and 1 at 3.21 Å), 1 La at 3.51 Å and 4 Zr at 3.51 Å", "Zr": "4 N at 2.15 Å and 2 Se at 2.75 Å [ZrN₄Se₂ octahedron]", "N": "2 Zr at 2.15 Å (180° apart) and 4 La at 2.77 Å", "Se": "1 Zr at 2.75 Å and 5 La (4 at 3.20 and 1 at 3.21 Å)"}, "lowest_mixture_of_other_formulas": [{"formula": "La3NSe3", "space_group": "Pnma", "share_of_atoms": 0.667, "formation_energy_eV_per_atom": -2.227, "structure_is_by_analogy": true}, {"formula": "Zr3N4", "space_group": "Pnma", "share_of_atoms": 0.333, "formation_energy_eV_per_atom": -1.806, "structure_is_from": "the Materials Project"}], "energy_above_that_mixture_meV_per_atom": 39}, "structure": {"cell": {"a": 4.3, "c": 15.419}, "sites": [["La", "4e", 0, 0, 0.3863], ["Zr", "2a", 0, 0, 0], ["N", "4c", 0, 0.5, 0], ["Se", "4e", 0, 0, 0.1784]], "relaxed_in": "r²SCAN", "before_relaxation": {"source": "a calculated one from the Alexandria database", "space_group": "I4/mmm", "cell": {"a": 4.321, "c": 15.415}, "sites": [["La", "4e", 0, 0, 0.3866], ["Zr", "2a", 0, 0, 0], ["N", "4c", 0, 0.5, 0], ["Se", "4e", 0, 0, 0.1792]]}}, "notes_on_the_results": {"notes": ["Through its 4 N and 5 Se, La shares faces with 5 La and 4 Zr, edges with 4 La, and corners with 8 La and 1 Zr. Through its 4 N and 2 Se, Zr shares faces with 8 La, and corners with 2 La and 4 Zr (Zr–N–Zr 180°).", "The formation energy is relative to double hcp La, ω-Zr (lower in r²SCAN than its usual form), N₂ molecules and trigonal Se.", "No moments survive from a start with parallel spins.", "The band gap is direct, at Γ.", "At its size, the gap in r²SCAN is typically 20 to 40% too narrow, by our tests, and can be under half the real one."]}, "run_times": {"relaxation_and_ground_state": ["The learned potential PET-MAD, first guess at the structure, which DFT may not use (7 atoms): 11 s on 4 vCPUs (AMD EPYC).", "r²SCAN single point, 2 runs (7 atoms): 8 s (64 k-points, spin-polarised) and 8 s (288 k-points) on 4 vCPUs (AMD EPYC).", "r²SCAN relaxation (7 atoms, 147 k-points, 5 steps): 10 s on 4 vCPUs (AMD EPYC).", "r²SCAN single point with band energies, 2 runs (7 atoms, 147 k-points): 8 s (bands at 3 k-points) and 11 s (bands at 87 k-points) on 4 vCPUs (AMD EPYC).", "Together these used 3.7 vCPU-minutes."]}}